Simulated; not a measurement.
{"material": "amorphous Hf₅₆Ta₄₄ oxide", "nominal_atomic_percent": {"Hf": 17.39, "O": 68.94, "Ta": 13.66}, "how_its_cells_were_made": "The learned potential PET-MAD-S 1.6 cooled 6 melts of about 102 atoms (starting temperature 4400 to 4500 K) at 96 to 99 K/ps, with its pressure corrected to DFT's, to 45% of their starting temperature, and then to 300 K in a few ps. VASP, in r²SCAN+rVV10 without spin, then relaxed each glass's atoms and volume at 0 K. Springs kept the hot anions from pairing. So fast a quench leaves more disorder than a real glass has, and the composition may really crystallise or unmix.", "cells": 6, "density": {"method": "The volume that VASP's r²SCAN+rVV10 gave after the learned potential's quench.", "known_error": "It was 4% from the measured density (root mean square) in 45 oxide glasses and dense films.", "g_per_cm3": 8.4}, "thermal_conductivity": {"method": "Calculated by the harmonic theory of Allen and Feldman, in r²SCAN+rVV10 without spin, by our plane-wave PAW DFT code. That relaxed each cell's atoms again at its volume, to 0.003 eV/Å, and found its force constants by perturbation theory, at 500 eV and Γ. They were interpolated to 4×4×4 wavevectors, with the long-ranged forces of the Born charges. A mode's diffusivity sums its couplings to the others by the heat flux, and we gave that sum's delta function a Gaussian's standard deviation of 1.1 meV, which is four spacings of the lower half of the modes. The modes have Bose–Einstein statistics, and the structure is frozen at every temperature. Anharmonicity, the long free paths of sound waves, any electrons' heat and a film's interfaces are left out.", "known_error": "It usually reads low, and it failed its check on films. For about 55 bulk oxide glasses at room temperature, it gave a median 0.8 of the measured value, and 0.65 to 1.1 for eight in ten. About a quarter of those were measured as diffusivities, which we multiplied by our own heat capacities. For 19 oxide and nitride films the median was 0.8 too, but that range was 0.5 to 1.6, and it predicted the changes between one laboratory's films no better than assuming none. In–Zn and In–Ga–Zn oxides read 0.45 to 0.75, and no oxide of Hf or Zr could be checked. Other temperatures are nearly unchecked, and the cold values can be much lower still, as Si₃N₄'s was at 100 K.", "numerical_tests": "In tests on three to fourteen oxide cells each, other k-points, a higher cutoff or HSE06 moved the value at 300 K by under 2%. Twice the atoms moved Al₂O₃'s by 2%, and SiO₂'s by −1 ± 8%. VASP's force constants, with our own sum, agreed within 3% in two cells.", "cautions": ["Some of these results are doubtful; see the notes after them."], "at_300_k_w_per_m_k": 0.717, "its_standard_error_over_the_cells": 0.01, "by_cell_at_300_k_w_per_m_k": {"1": 0.754, "2": 0.68, "3": 0.73, "4": 0.671, "5": 0.724, "6": 0.74}, "thermal_diffusivity_at_300_k_mm2_per_s": 0.306, "by_temperature_w_per_m_k": {"100 K": 0.359, "150 K": 0.487, "200 K": 0.586, "250 K": 0.661, "300 K": 0.717, "400 K": 0.789, "500 K": 0.832, "600 K": 0.858}, "notes_on_the_results": {"cautions": ["In cell 4, some interpolated modes away from Γ are imaginary, and are left out."]}}, "minimum_thermal_conductivity": {"method": "Cahill and Pohl's formula, for comparison, with the speeds of sound from Voigt's averages of VASP's r²SCAN+rVV10 elastic constants. For those a learned potential proposed how the ions follow a strain.", "known_error": "For about 75 oxides and nitrides, the value at 300 K was a median 1.0 times the measured one, and 0.7 to 1.6 for eight in ten. Such cells' Young's moduli average about a fifth under the measured ones, so the speeds are probably a tenth low.", "longitudinal_and_transverse_speeds_km_per_s": [4.13, 2.24], "at_300_k_w_per_m_k": 0.79, "at_high_temperature_w_per_m_k": 0.86}, "thermodynamics": {"method": "Our harmonic sums over the same r²SCAN+rVV10 modes of our DFT code, at constant volume.", "known_error": "They weren't checked against measurements. They leave out anharmonicity, expansion, the glass transition and the configurational entropy.", "heat_capacity_j_per_g_k": {"100 K": 0.121, "150 K": 0.177, "200 K": 0.221, "250 K": 0.254, "300 K": 0.279, "400 K": 0.311, "500 K": 0.33, "600 K": 0.342}, "vibrational_entropy_at_300_k_j_per_k_and_mole_of_atoms": 20.5, "zero_point_energy_mev_per_atom": 69.7}, "vibrations": {"method": "Our sums over the same harmonic r²SCAN+rVV10 modes and Allen–Feldman diffusivities of our DFT code, with the cells pooled. A participation ratio is 1 where all atoms share a mode's energy equally.", "known_error": "They weren't checked against measurements. In four cells of various glasses, VASP's wavenumbers agreed within about 5 cm⁻¹ (root mean square). So small a cell describes the lowest band poorly, and overstates a localised mode's participation ratio.", "columns": ["per cent of the modes", "their mean diffusivity in mm²/s", "per cent of the conductivity at 300 K", "their mean participation ratio at Γ", "per cent of the infrared intensity at Γ, by the Born charges of every cell"], "by_wavenumber_per_cm": {"0 to 50": [2.3, 0.671, 6.8, 0.2, 0.1], "50 to 100": [8.7, 0.419, 15.8, 0.24, 0.6], "100 to 150": [9.9, 0.347, 14.5, 0.29, 1.5], "150 to 200": [9.2, 0.295, 11.2, 0.35, 2.4], "200 to 250": [8.1, 0.245, 7.9, 0.36, 4.5], "250 to 300": [7.0, 0.256, 6.8, 0.35, 7.4], "300 to 350": [6.7, 0.265, 6.3, 0.33, 12.6], "350 to 400": [6.3, 0.268, 5.7, 0.31, 9.5], "400 to 450": [6.5, 0.25, 5.1, 0.29, 9.0], "450 to 500": [6.1, 0.241, 4.3, 0.25, 8.7], "500 to 550": [5.0, 0.241, 3.2, 0.23, 8.3], "550 to 600": [4.6, 0.269, 3.0, 0.23, 7.7], "600 to 650": [4.3, 0.275, 2.6, 0.23, 7.9], "650 to 700": [4.0, 0.295, 2.3, 0.22, 6.8], "700 to 750": [2.6, 0.336, 1.5, 0.23, 4.1], "750 to 800": [2.3, 0.398, 1.4, 0.24, 3.0], "800 to 850": [2.4, 0.291, 1.0, 0.19, 2.2], "850 to 900": [2.0, 0.189, 0.5, 0.13, 1.7], "900 to 950": [1.4, 0.121, 0.2, 0.07, 1.5], "950 to 1000": [0.6, 0.053, 0.0, 0.05, 0.3]}}, "dielectric_response": {"method": "Perturbation theory in r²SCAN+rVV10 by our DFT code, on a shifted 2×2×2 mesh, with the ions' part from the harmonic modes at Γ. One soft mode can dominate that part in a cell, so these are medians over every cell.", "known_error": "These weren't themselves checked against measurements. In 356 oxide cells both constants were a median 2% above those of a method in VASP, whose static constant erred by about 25% against measured oxides. That one was 1.6 to 1.8 times too high for five of nine films with much La or Zr, and only 0.4 to 0.6 of the four highest measured constants, those of Nb₂O₅, SrTa₂O₆, LaLuO₃ and a bismuth borate.", "electronic_dielectric_constant": 4.29, "static_dielectric_constant": 18.2, "mean_born_charges_e": {"Hf": 5.18, "O": -2.44, "Ta": 5.78}}, "run_times": ["r²SCAN+rVV10 relaxation, perturbation theory with a field and Allen–Feldman sums in our DFT code, 6 runs (100 to 103 atoms): 733 to 1,073 s each on 16 vCPUs (AMD EPYC)."]}